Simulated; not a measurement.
{"formula": "CuAg8Zn2", "space_group": "C2/m", "property": "electric field gradients and quadrupole couplings", "method": {"name": "r²SCAN", "program": "dft", "known_error": "In our tests on 74 crystals, 83 quadrupole couplings of various elements lay typically 10% from the measured ones, and within 25% four times in five, though small ones can be far off."}, "caution": "Some of these results are doubtful; see the notes after them.", "structure": {"cell": {"a": 14.297, "b": 4.081, "c": 6.357, "beta": 106.26}, "sites": [["Cu", "2a", 0, 0, 0], ["Ag", "4i", 0.0948, 0, 0.4535], ["Ag", "4i", 0.1794, 0, 0.9179], ["Ag", "4i", 0.3601, 0, 0.8065], ["Ag", "4i", 0.4546, 0, 0.2654], ["Zn", "4i", 0.2755, 0, 0.3596]], "relaxed_in": "r²SCAN", "starting_structure": "a calculated one from the Alexandria database"}, "values": {"sites": null}, "ground_state": {"method": "r²SCAN", "program": "dft", "energy_above_hull_meV_per_atom": 58, "magnetic_order": "none"}, "notes_on_the_results": {"notes": ["The gradients are for atoms at rest. Vzz is the tensor's principal value of largest size, in 10²¹ V/m², and η its asymmetry. C_Q is the size of eQVzz/h, for ⁶³Cu, which has spin 3/2 and Q = −220 mb (Stone, IAEA, INDC(NDS)-0833, 2021). A site's number counts its element's sites in the structure's order. None is given as a value, since a gradient at Cu didn't settle.", "The gradient at Cu didn't settle, since its Vzz of about −0.38 changes by 0.12 on a coarser mesh of k-points.", "Vzz at other sites: Ag1 +1.71, Ag2 +0.98, Ag3 +1.90, Ag4 +0.96, Zn −1.10.", "At another element's site that isn't called unsure, a coarser mesh of k-points may change the gradient by up to a quarter, or by 0.04 × 10²¹ V/m² where it is small."]}, "run_times": {"this_property": ["r²SCAN single point with electric field gradients, 2 runs (11 atoms): 21 s (540 k-points) and 37 s (1,152 k-points) on 16 vCPUs."]}}